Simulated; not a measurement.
{"formula": "SnH2F2", "space_group": "P2_1", "property": "orbital make-up of the electronic states", "method": {"name": "r²SCAN+rVV10, with Löwdin's projections of the states", "program": "our DFT code", "known_error": "In our tests on 61 crystals, our DFT code and VASP agreed within 0.05 eV on a centre and 1 point on a share nine times in ten, but another choice of orbitals often changes a share by 10 to 60% of itself, and typically moves a centre by 0.1 eV, or by 0.3 for an early metal's d and 0.7 for a metal's p."}, "notes": ["Our DFT code projects the states on free atoms' orbitals, made orthogonal by Löwdin's method, and our own script averages over energy, so counts and shares are approximate.", "A shell's centre is the mean energy of the middle 80% of its filled states, over all its element's atoms, and its marks are the means around their 10% and 90% points. Its count includes its share of the bonds, so a formally empty shell has one too.", "What a shell has below the lowest energy that is counted, as in the 2s bands of N, O and F, is left out, so its count can be short.", "Energies are from the valence-band top, and states are counted down to −12 eV, or −17 for Sn 5s. A shell may have gaps between its marks, so its centre is a mean and needn't be a level. Weight in a distant band can pull a mark far out, and the centre too.", "The shares of the highest filled and the lowest empty state are means over any states that are degenerate with them. Those within 0.3 eV can differ, since a flatter band nearby can outweigh that state.", "The rest of the states lies in shells that aren't named, such as most elements' outer s, or in no orbital, as between the atoms.", "These states are calculated without spin–orbit coupling, which would split Sn 5p.", "The remaining notes are on the crystal's structure and ground state.", "The gap in r²SCAN+rVV10 is typically 20 to 30% too narrow, by our tests."], "caution": "The crystal's structure or ground state is in some doubt; see the notes after the results.", "values": {"filled_shells": {"Sn 5s": {"electrons_per_atom": 1.7, "centre_eV": -3.14, "lower_mark_eV": -7.6, "upper_mark_eV": -0.4}, "Sn 5p": {"electrons_per_atom": 0.9, "centre_eV": -3.1, "lower_mark_eV": -5.7, "upper_mark_eV": -0.4}, "H 1s": {"electrons_per_atom": 1.0, "centre_eV": -4.81, "lower_mark_eV": -5.8, "upper_mark_eV": -3.6}, "F 2p": {"electrons_per_atom": 5.6, "centre_eV": -4.04, "lower_mark_eV": -6.2, "upper_mark_eV": -2.7}}, "shares_within_0.3_eV_of_the_valence_band_top_percent": {"Sn 5s": 46, "F 2p": 26, "Sn 5p": 25, "H 1s": 1, "the rest": 1}, "shares_within_0.3_eV_of_the_conduction_band_bottom_percent": {"Sn 5p": 73, "F 2p": 7, "H 1s": 5, "Sn 5s": 2, "the rest": 13}, "shares_of_the_highest_filled_state_percent": {"Sn 5s": 47, "F 2p": 27, "Sn 5p": 25, "H 1s": 1, "the rest": 1}, "shares_of_the_lowest_empty_state_percent": {"Sn 5p": 67, "H 1s": 11, "F 2p": 6, "Sn 5s": 3, "the rest": 13}}, "structure": {"cell": {"a": 5.17, "b": 4.761, "c": 5.933, "beta": 103.29}, "sites": [["Sn", "2a", 0.1928, 0, 0.3297], ["H", "2a", 0.356, 0.519, 0.9984], ["H", "2a", 0.4775, 0.527, 0.0945], ["F", "2a", 0.1175, 0.1614, 0.6312], ["F", "2a", 0.4045, 0.6869, 0.5361]], "relaxed_in": "r²SCAN+rVV10", "starting_structure": "a calculated one from the Alexandria database"}, "ground_state": {"method": "r²SCAN+rVV10", "program": "our DFT code", "energy_above_hull_meV_per_atom": 22, "magnetic_order": "none"}, "notes_on_the_results": {"notes": ["The remaining notes are on the crystal's structure and ground state.", "The crystal's relaxation moved far from the starting structure."]}, "run_times": {"this_property": ["Our DFT code, r²SCAN+rVV10 single point with density of states (10 atoms, 150 k-points, 1,320-point k-mesh for the density of states): 42 s on 16 vCPUs (Intel Xeon)."]}}